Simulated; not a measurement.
{"material": "amorphous Mg₀.₅Y₀.₅O₀.₉₁N₀.₂₃ on monolayer WS₂", "family": "amorphous insulators on monolayer channels", "design": {"channel": "WS2", "host": "Y", "guest": "Mg", "share": 0.5, "nitrogen": 0.2}, "what": "one periodic stack of amorphous Mg₀.₅Y₀.₅O₀.₉₁N₀.₂₃ and monolayer WS₂, with two interfaces", "formula": "Mg29W12Y29H8N13O57S24", "method": "A stack is periodic, with one perfect trigonal prismatic sheet of 12 formula units between the two faces of a film of the insulator. The film was melted and quenched alone by the learned potential PET-MAD, with every mass set to 25 u, and four hydrogens on each face, which extra anions balance (two H₂O in an oxide). Restraints kept it within 21 Å, the anions apart, and each hydrogen on an anion near its face. That potential, with D3's dispersion, laid the sheet on the film and set the stack's height. Then r²SCAN+rVV10 relaxed its atoms for up to about eight steps at Γ, and r²SCAN at one other k-point lined up the sheet and the film's middle by the potentials at their atoms. The insulator's edges are medians over 6 cells of the glass alone, which PET-MAD quenched and r²SCAN relaxed. They are from PBE0 with 1/ε∞ of exact exchange, in one snapshot of PET-MAD's zero-point and 300 K vibrations. The sheet is cut from the 2H crystal, as r²SCAN+rVV10 relaxes that. Its edges are the free sheet's in HSE06, each moved as spin–orbit coupling moves r²SCAN's. The code is our DFT code, but for the crystal, the spin–orbit shifts and the glass's ε∞, which are VASP's.", "check_against_measurements": {"summary": "This method failed its check, against 20 barriers for holes by photoemission on MoS₂ and WS₂ of one or more layers. A change of insulator was 1.31 eV off (root mean square), where 0.5 was allowed and predicting no change gives 1.28. The values were 1.0 eV off, and the worst, one each of TiO₂ and ZnO, 2.5 eV. Three changes of channel on silica were 0.95 eV off, against 0.57. Six conduction edges by internal photoemission were from 0.4 eV too low to 1.4 eV too high. These figures are from before hydrogen was tethered to the anions in the melt. The channel's gap, which the barrier for electrons subtracts, is unchecked, as are the density, the permittivity and the bonds.", "properties": {}}, "caveats": ["The barriers rest on the dipoles of the film's faces, which the potential and the assumed amount of hydrogen set, and the standard errors leave that out. The potential feels no long-range field, and nothing keeps a film unpolarised. So a stack's barriers are for the film's middle, between faces whose own can differ by 2 eV. An insulator that is grown on a sheet may meet it quite differently, and its screening of the sheet's gap isn't included.", "A stack has a gap if r²SCAN gives it over 0.3 eV at its one k-point. The others are averaged in, and the mean is unsound if they are the majority.", "By our own rule, a cell is partly crystallised if its cations' strongest Bragg peak is over half a perfect crystal's. Glassy ones have 0.15 to 0.4 of it, and some lie between.", "The hybrid's gaps of these glasses can miss those of real films by about 2 eV either way. Silica's is 9.9 eV against a measured 8.9 (Afanas'ev and Stesmans, 2000).", "The quick quench leaves defects in some films, such as molecules of water, or silicon with under four anions."], "against_photoemission": "This very pair wasn't compared. In the check's Y₂O₃ on monolayer WS₂, the barrier for holes is 1.40 eV below one group's measured value. Nitrogen moves the valence edge, and this design may miss by another amount.", "this_stack": {"electron_barrier_ev": null, "hole_barrier_ev": null, "r2scan_gap_at_one_k_point_ev": 0.055}, "mean_of_all_stacks": {"electron_barrier_ev": null, "hole_barrier_ev": null, "percent_with_a_gap": 31.25}, "partly_crystallised": false, "strongest_bragg_peak_of_the_cations": 0.351, "closest_pair_across_without_hydrogen": {"atoms": "S–O", "angstrom": 2.91}, "hydrogens_on_no_anion": 0, "oxygens_with_two_or_more_hydrogens": 0, "quench_ps": 14.7, "structure_from_learned_potential": {"lattice_angstrom": [[10.97, 0.0, 0.0], [-5.485, 9.5, 0.0], [0.0, 0.0, 24.631]], "sites_fractional": [["W", 0.1698, 0.6813, 0.0493], ["S", 0.836, 0.3456, 0.9851], ["S", 0.8372, 0.3467, 0.1122], ["W", 0.3363, 0.0127, 0.0482], ["S", 0.0028, 0.6777, 0.9842], ["S", 0.0014, 0.6795, 0.1112], ["W", 0.1689, 0.1802, 0.0476], ["S", 0.8351, 0.8447, 0.9834], ["S", 0.837, 0.8462, 0.1105], ["W", 0.3376, 0.5135, 0.05], ["S", 0.0024, 0.1803, 0.9845], ["S", 0.0006, 0.1766, 0.1109], ["W", 0.5022, 0.8461, 0.0486], ["S", 0.1724, 0.5163, 0.9881], ["S", 0.1685, 0.5127, 0.1131], ["W", 0.5015, 0.3452, 0.0492], ["S", 0.1709, 0.0142, 0.9844], ["S", 0.1694, 0.0145, 0.1098], ["W", 0.6694, 0.6787, 0.0479], ["S", 0.3368, 0.348, 0.9851], ["S", 0.3335, 0.3442, 0.1124], ["W", 0.8349, 0.012, 0.0471], ["S", 0.5017, 0.6785, 0.9853], ["S", 0.5053, 0.6813, 0.1126], ["W", 0.6692, 0.18, 0.0488], ["S", 0.3359, 0.846, 0.9848], ["S", 0.3355, 0.8471, 0.1122], ["W", 0.8358, 0.5122, 0.0484], ["S", 0.5032, 0.1804, 0.9857], ["S", 0.5018, 0.1788, 0.1126], ["W", 0.0027, 0.8457, 0.047], ["S", 0.6676, 0.5091, 0.9852], ["S", 0.669, 0.5124, 0.1122], ["W", 0.0027, 0.3458, 0.0489], ["S", 0.6675, 0.0133, 0.9846], ["S", 0.6691, 0.0135, 0.1112], ["O", 0.3125, 0.5022, 0.7431], ["Mg", 0.2823, 0.6835, 0.2703], ["Mg", 0.5484, 0.176, 0.5781], ["Y", 0.0557, 0.2638, 0.38], ["Y", 0.9531, 0.3703, 0.2459], ["Mg", 0.3265, 0.0901, 0.4728], ["N", 0.9542, 0.4392, 0.6813], ["N", 0.4552, 0.2596, 0.5234], ["Y", 0.9132, 0.5064, 0.5983], ["Y", 0.7342, 0.922, 0.375], ["Y", 0.7143, 0.5887, 0.358], ["O", 0.3792, 0.1022, 0.6366], ["Y", 0.8997, 0.183, 0.5197], ["Y", 0.8838, 0.4873, 0.7599], ["N", 0.3462, 0.9119, 0.4559], ["Y", 0.284, 0.206, 0.5837], ["O", 0.44, 0.3266, 0.7705], ["O", 0.5153, 0.1817, 0.8588], ["Y", 0.8124, 0.7288, 0.7018], ["O", 0.065, 0.2561, 0.2349], ["O", 0.4863, 0.8246, 0.6483], ["O", 0.0908, 0.2229, 0.5709], ["Y", 0.5963, 0.0273, 0.2532], ["O", 0.0708, 0.5989, 0.26], ["Mg", 0.9477, 0.0695, 0.2636], ["Y", 0.3135, 0.6871, 0.4449], ["Mg", 0.9728, 0.891, 0.5642], ["N", 0.8161, 0.137, 0.4321], ["N", 0.0649, 0.8715, 0.2205], ["Mg", 0.2672, 0.3672, 0.2514], ["O", 0.5986, 0.6967, 0.7377], ["Mg", 0.7001, 0.8727, 0.7825], ["Mg", 0.5735, 0.5333, 0.7886], ["N", 0.826, 0.7909, 0.4182], ["O", 0.6532, 0.0762, 0.5506], ["Y", 0.0164, 0.0646, 0.7678], ["Mg", 0.0018, 0.1246, 0.6392], ["O", 0.6912, 0.5477, 0.5016], ["O", 0.2022, 0.0172, 0.7565], ["O", 0.8369, 0.0874, 0.8033], ["O", 0.2836, 0.6628, 0.3528], ["Y", 0.0417, 0.5816, 0.3622], ["N", 0.7448, 0.9382, 0.2362], ["O", 0.2837, 0.8025, 0.7279], ["O", 0.9572, 0.7159, 0.3347], ["O", 0.2158, 0.1603, 0.427], ["Mg", 0.1126, 0.4086, 0.7089], ["O", 0.6907, 0.5477, 0.8534], ["O", 0.6091, 0.7134, 0.3265], ["Mg", 0.4867, 0.9401, 0.712], ["O", 0.9974, 0.9399, 0.6454], ["O", 0.9577, 0.0389, 0.3402], ["Mg", 0.3193, 0.7302, 0.6058], ["N", 0.2644, 0.0175, 0.3362], ["Mg", 0.1571, 0.8137, 0.7877], ["O", 0.0723, 0.4449, 0.7872], ["O", 0.707, 0.5104, 0.7311], ["Mg", 0.6256, 0.3745, 0.2495], ["N", 0.9484, 0.3573, 0.334], ["O", 0.8159, 0.0843, 0.6515], ["O", 0.4343, 0.5773, 0.8369], ["O", 0.8118, 0.3361, 0.8366], ["O", 0.0791, 0.6767, 0.4441], ["Y", 0.1856, 0.9257, 0.6733], ["N", 0.6858, 0.3588, 0.6164], ["Mg", 0.1848, 0.4559, 0.5665], ["O", 0.3707, 0.458, 0.5529], ["Y", 0.3292, 0.374, 0.4689], ["Y", 0.0565, 0.9257, 0.3809], ["Y", 0.5498, 0.2975, 0.6947], ["O", 0.8259, 0.9331, 0.5376], ["Y", 0.4525, 0.6012, 0.6695], ["N", 0.8639, 0.8393, 0.784], ["Mg", 0.4002, 0.556, 0.3456], ["Mg", 0.8829, 0.621, 0.4678], ["Mg", 0.9425, 0.6817, 0.2572], ["O", 0.5946, 0.0214, 0.3413], ["O", 0.5587, 0.8196, 0.4442], ["O", 0.1816, 0.4358, 0.4399], ["Mg", 0.3004, 0.3219, 0.7227], ["O", 0.1608, 0.757, 0.6165], ["Mg", 0.3851, 0.699, 0.7829], ["Mg", 0.0835, 0.5546, 0.8549], ["O", 0.2793, 0.6677, 0.5328], ["Y", 0.6424, 0.1161, 0.8089], ["O", 0.1061, 0.2248, 0.7018], ["O", 0.1716, 0.998, 0.5365], ["Y", 0.5822, 0.0289, 0.4666], ["O", 0.4168, 0.3071, 0.236], ["Y", 0.8836, 0.744, 0.8569], ["O", 0.9807, 0.3973, 0.5478], ["O", 0.5368, 0.8934, 0.7861], ["Y", 0.5838, 0.4759, 0.577], ["O", 0.7955, 0.4691, 0.4116], ["Y", 0.6877, 0.7409, 0.4845], ["Y", 0.7287, 0.2636, 0.3672], ["Mg", 0.3992, 0.9741, 0.373], ["O", 0.2333, 0.5481, 0.6431], ["O", 0.7163, 0.2563, 0.241], ["Mg", 0.7856, 0.2392, 0.6704], ["Y", 0.6104, 0.6916, 0.241], ["Mg", 0.6005, 0.3757, 0.4557], ["O", 0.6608, 0.6923, 0.6214], ["O", 0.7332, 0.5854, 0.2516], ["O", 0.4139, 0.3787, 0.6545], ["Mg", 0.2463, 0.9448, 0.2633], ["O", 0.944, 0.7012, 0.544], ["Y", 0.3845, 0.2507, 0.3537], ["Mg", 0.1319, 0.6446, 0.6843], ["Mg", 0.2394, 0.4257, 0.8193], ["O", 0.1509, 0.9242, 0.859], ["Mg", 0.9532, 0.274, 0.832], ["O", 0.5274, 0.1818, 0.4191], ["O", 0.2595, 0.3494, 0.33], ["O", 0.0084, 0.7163, 0.7164], ["O", 0.3769, 0.8811, 0.246], ["N", 0.6218, 0.1548, 0.7245], ["O", 0.6076, 0.3561, 0.3261], ["Y", 0.32, 0.151, 0.8262], ["N", 0.4968, 0.4733, 0.4082], ["O", 0.1656, 0.2244, 0.8211], ["Y", 0.1687, 0.7967, 0.5225], ["Mg", 0.6715, 0.3698, 0.8721], ["O", 0.3804, 0.5765, 0.2535], ["O", 0.1037, 0.3983, 0.8832], ["Y", 0.6818, 0.9152, 0.6038], ["O", 0.2659, 0.7221, 0.841], ["O", 0.9925, 0.6482, 0.8255], ["H", 0.7637, 0.9566, 0.1953], ["H", 0.019, 0.9256, 0.2062], ["H", 0.3883, 0.2582, 0.2017], ["H", 0.0907, 0.843, 0.1849], ["H", 0.1152, 0.3666, 0.918], ["H", 0.1805, 0.9017, 0.8925], ["H", 0.3295, 0.7808, 0.8688], ["H", 0.4652, 0.6024, 0.8738]]}, "structure_after_r2scan": {"lattice_angstrom": [[10.97, 0.0, 0.0], [-5.485, 9.5, 0.0], [0.0, 0.0, 24.631]], "sites_fractional": [["W", 0.1206, 0.7037, 0.0469], ["S", 0.7843, 0.3682, 0.982], ["S", 0.7862, 0.3695, 0.1095], ["W", 0.2852, 0.0343, 0.0463], ["S", 0.9525, 0.7013, 0.9826], ["S", 0.9496, 0.7002, 0.1086], ["W", 0.1171, 0.2018, 0.0464], ["S", 0.7853, 0.8673, 0.982], ["S", 0.787, 0.8675, 0.1087], ["W", 0.2872, 0.5372, 0.0473], ["S", 0.9506, 0.2005, 0.9823], ["S", 0.9508, 0.2015, 0.1099], ["W", 0.4517, 0.8679, 0.0466], ["S", 0.1197, 0.5382, 0.9841], ["S", 0.1178, 0.5345, 0.1104], ["W", 0.454, 0.3692, 0.0477], ["S", 0.1208, 0.0377, 0.9822], ["S", 0.1193, 0.0373, 0.1091], ["W", 0.6183, 0.6999, 0.0462], ["S", 0.2885, 0.3697, 0.9847], ["S", 0.2848, 0.3682, 0.1107], ["W", 0.7863, 0.0355, 0.046], ["S", 0.4524, 0.7017, 0.983], ["S", 0.4544, 0.7032, 0.1107], ["W", 0.62, 0.2024, 0.0464], ["S", 0.2864, 0.8689, 0.9828], ["S", 0.2865, 0.8692, 0.1103], ["W", 0.7826, 0.5336, 0.0458], ["S", 0.4523, 0.2027, 0.9834], ["S", 0.4527, 0.2, 0.1102], ["W", 0.9544, 0.8704, 0.0455], ["S", 0.6164, 0.5334, 0.9827], ["S", 0.6196, 0.5356, 0.1109], ["W", 0.9512, 0.3673, 0.0459], ["S", 0.6185, 0.0345, 0.9827], ["S", 0.6195, 0.035, 0.1101], ["O", 0.3284, 0.4902, 0.7445], ["Mg", 0.2908, 0.6785, 0.2691], ["Mg", 0.5576, 0.1671, 0.579], ["Y", 0.0687, 0.2603, 0.382], ["Y", 0.9602, 0.3646, 0.247], ["Mg", 0.337, 0.0887, 0.4735], ["N", 0.974, 0.4353, 0.6822], ["N", 0.4674, 0.2551, 0.5241], ["Y", 0.9291, 0.506, 0.5999], ["Y", 0.744, 0.9195, 0.3753], ["Y", 0.7268, 0.5861, 0.3581], ["O", 0.3905, 0.0979, 0.6377], ["Y", 0.9039, 0.1796, 0.5284], ["Y", 0.9006, 0.473, 0.7613], ["N", 0.3536, 0.9099, 0.4555], ["Y", 0.3002, 0.204, 0.5841], ["O", 0.4525, 0.3126, 0.7715], ["O", 0.5306, 0.1673, 0.8601], ["Y", 0.8212, 0.7126, 0.7032], ["O", 0.075, 0.252, 0.2329], ["O", 0.5049, 0.8185, 0.6508], ["O", 0.1106, 0.2248, 0.5684], ["Y", 0.6026, 0.0285, 0.255], ["O", 0.078, 0.5929, 0.2587], ["Mg", 0.9574, 0.07, 0.2653], ["Y", 0.3208, 0.6821, 0.4442], ["Mg", 0.9776, 0.883, 0.5623], ["N", 0.8215, 0.1352, 0.435], ["N", 0.0786, 0.8695, 0.2183], ["Mg", 0.2772, 0.3652, 0.2515], ["O", 0.6178, 0.6846, 0.7403], ["Mg", 0.7136, 0.8549, 0.7873], ["Mg", 0.5881, 0.5191, 0.7909], ["N", 0.835, 0.7861, 0.4175], ["O", 0.6426, 0.0523, 0.551], ["Y", 0.0313, 0.0549, 0.7698], ["Mg", 0.0223, 0.1285, 0.6377], ["O", 0.707, 0.5436, 0.5036], ["O", 0.2154, 0.0097, 0.7539], ["O", 0.8529, 0.0745, 0.8067], ["O", 0.2908, 0.6582, 0.3517], ["Y", 0.0515, 0.5774, 0.3621], ["N", 0.7526, 0.9414, 0.2387], ["O", 0.2966, 0.7825, 0.735], ["O", 0.9689, 0.7134, 0.334], ["O", 0.227, 0.1593, 0.4271], ["Mg", 0.1301, 0.4029, 0.7107], ["O", 0.7071, 0.5356, 0.8574], ["O", 0.6185, 0.7085, 0.3264], ["Mg", 0.4968, 0.9264, 0.7148], ["O", 0.0004, 0.9363, 0.6442], ["O", 0.9685, 0.0367, 0.3415], ["Mg", 0.3408, 0.7271, 0.6057], ["N", 0.2754, 0.0165, 0.3349], ["Mg", 0.1557, 0.8069, 0.7819], ["O", 0.0898, 0.4311, 0.7903], ["O", 0.7226, 0.4963, 0.7346], ["Mg", 0.6362, 0.3746, 0.2494], ["N", 0.9565, 0.349, 0.3342], ["O", 0.8455, 0.1125, 0.6271], ["O", 0.4506, 0.5632, 0.8385], ["O", 0.8291, 0.3232, 0.8385], ["O", 0.0946, 0.6775, 0.4438], ["Y", 0.189, 0.922, 0.6692], ["N", 0.7022, 0.3505, 0.6171], ["Mg", 0.2008, 0.454, 0.5675], ["O", 0.392, 0.463, 0.5526], ["Y", 0.3398, 0.3719, 0.4705], ["Y", 0.0659, 0.9217, 0.381], ["Y", 0.5646, 0.2859, 0.6956], ["O", 0.8237, 0.9128, 0.5356], ["Y", 0.4686, 0.5951, 0.6725], ["N", 0.8837, 0.8279, 0.7865], ["Mg", 0.41, 0.5534, 0.3473], ["Mg", 0.8968, 0.6171, 0.4694], ["Mg", 0.9528, 0.6793, 0.2562], ["O", 0.6035, 0.0203, 0.3422], ["O", 0.565, 0.8145, 0.4408], ["O", 0.1972, 0.4369, 0.4385], ["Mg", 0.3158, 0.3107, 0.722], ["O", 0.1855, 0.7581, 0.6175], ["Mg", 0.3891, 0.6919, 0.7868], ["Mg", 0.1066, 0.5473, 0.8563], ["O", 0.2948, 0.6659, 0.5325], ["Y", 0.6611, 0.1039, 0.8089], ["O", 0.1183, 0.2157, 0.7032], ["O", 0.1816, 0.993, 0.5392], ["Y", 0.5909, 0.0213, 0.4666], ["O", 0.4293, 0.3126, 0.2333], ["Y", 0.9029, 0.732, 0.8582], ["O", 0.9957, 0.3978, 0.5487], ["O", 0.5531, 0.8804, 0.7888], ["Y", 0.5994, 0.4721, 0.579], ["O", 0.8086, 0.4673, 0.4125], ["Y", 0.6855, 0.7244, 0.481], ["Y", 0.7397, 0.2609, 0.3706], ["Mg", 0.4101, 0.9755, 0.3737], ["O", 0.2525, 0.5451, 0.6436], ["O", 0.7247, 0.2554, 0.2365], ["Mg", 0.8008, 0.2396, 0.6659], ["Y", 0.6196, 0.6914, 0.242], ["Mg", 0.6117, 0.373, 0.4575], ["O", 0.6775, 0.6834, 0.6253], ["O", 0.744, 0.5853, 0.2494], ["O", 0.4317, 0.3731, 0.6549], ["Mg", 0.2555, 0.9368, 0.2633], ["O", 0.9606, 0.6961, 0.5456], ["Y", 0.3964, 0.2483, 0.355], ["Mg", 0.1513, 0.6411, 0.6847], ["Mg", 0.2572, 0.411, 0.8202], ["O", 0.164, 0.9107, 0.8593], ["Mg", 0.9712, 0.2621, 0.8364], ["O", 0.5327, 0.178, 0.4188], ["O", 0.2712, 0.3477, 0.3304], ["O", 0.0249, 0.7135, 0.7135], ["O", 0.3861, 0.8755, 0.2428], ["N", 0.6413, 0.1431, 0.7236], ["O", 0.6191, 0.3546, 0.3263], ["Y", 0.335, 0.1351, 0.826], ["N", 0.5117, 0.4769, 0.411], ["O", 0.1796, 0.2079, 0.8257], ["Y", 0.1841, 0.7949, 0.5243], ["Mg", 0.6871, 0.3554, 0.8709], ["O", 0.3903, 0.5743, 0.2508], ["O", 0.1257, 0.3911, 0.8867], ["Y", 0.6965, 0.9069, 0.604], ["O", 0.29, 0.7123, 0.8534], ["O", 0.0132, 0.638, 0.8252], ["H", 0.7718, 0.968, 0.1982], ["H", 0.0345, 0.9276, 0.2067], ["H", 0.3974, 0.2509, 0.2022], ["H", 0.1071, 0.8468, 0.182], ["H", 0.1531, 0.3657, 0.9197], ["H", 0.2058, 0.8697, 0.8821], ["H", 0.3625, 0.7546, 0.8803], ["H", 0.4823, 0.5865, 0.8754]]}, "definitions": "The barrier for holes is the channel's valence edge less the insulator's, and that for electrons is the insulator's conduction edge less the channel's. By our own rule, the glass's valence edge passes over one filled level for every 20 anions, which in oxides usually puts it 0.2 to 0.7 eV under the highest, and with nitrogen can put it further. Its conduction edge passes over up to as many empty levels that are spread over fewer than ten atoms.", "notes_on_the_results": {"why_null": "Most of this design's stacks have no gap, so charge can cross their interfaces and pin the line-up. The mean barriers are left null, as are those of each stack with no gap."}, "run_times": ["r²SCAN and HSE06 on the channel in our DFT code, 2 runs (3 to 12 atoms): 22 to 28 s each on 16 vCPUs (AMD EPYC, Intel Xeon).", "melt, quench and vibrations of the glass with PET-MAD, 6 runs (111 atoms): 2,197 to 2,276 s each on 4 vCPUs (AMD EPYC).", "r²SCAN relaxation of the glass in our DFT code, 6 runs (111 atoms): 124 to 615 s each on 16 vCPUs (AMD EPYC, Intel Xeon).", "levels of the glass in our DFT code, once with HSE06 and twice with dielectric-dependent PBE0, 6 runs (111 atoms): 266 to 409 s each on 16 vCPUs (AMD EPYC).", "melt and quench of the film with PET-MAD, 16 runs (136 atoms): 1,553 to 2,861 s each on 4 vCPUs (AMD EPYC).", "relaxation of the sheet on the film with PET-MAD and D3, 16 runs (172 atoms): 192 to 574 s each on 4 vCPUs (AMD EPYC, Intel Xeon).", "r²SCAN+rVV10 relaxation of the stack in our DFT code, 16 runs (172 atoms): 74 to 234 s each on 16 vCPUs (AMD EPYC)."]}